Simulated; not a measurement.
{"formula": "SrRu2Zn2C", "space_group": "P4/mmm", "property": "plasma frequency and Fermi velocity", "method": {"name": "r²SCAN", "program": "The DFT code and BoltzTraP2 26.3.1", "known_error": "In our tests on 28 metals, its plasma frequencies missed the measured ones by 13% in the median and were mostly too high, most of all in the magnets Fe and FeSn, at 1.7 and 2.6 times the measured."}, "notes": ["BoltzTraP2 interpolated the bands from 1305 irreducible k-points. The sums over the Fermi surface are at 300 K, without spin–orbit coupling. The plasma frequency is Drude's, unscreened. All electrons are taken to have one mean free path λ, which isn't calculated. Correlations that make electrons heavier are left out."], "values": {"plasma_frequency_eV": 2.87, "rms_fermi_velocity_1e5_m_per_s": 3.43, "resistivity_times_mean_free_path_1e-16_ohm_m2": 23.6, "lowest_plasma_frequency_eV": 2.83, "highest_plasma_frequency_eV": 2.94, "resistivity_times_mean_free_path_along_best_axis_1e-16_ohm_m2": 21.7, "resistivity_times_mean_free_path_along_worst_axis_1e-16_ohm_m2": 28.6}, "structure": {"cell": {"a": 4.095, "c": 5.719}, "sites": [["Sr", "1a", 0, 0, 0], ["Ru", "2e", 0, 0.5, 0.5], ["Zn", "2h", 0.5, 0.5, 0.2269], ["C", "1b", 0, 0, 0.5]], "relaxed_in": "r²SCAN", "starting_structure": "a calculated one from the Alexandria database"}, "ground_state": {"method": "r²SCAN", "program": "dft", "energy_above_hull_meV_per_atom": 0, "magnetic_order": "none"}, "notes_on_the_results": {"notes": ["The plasma frequency is 2.83 eV in the ab plane and 2.94 along c, with a root mean square of 2.87. On their own k-mesh, these sums have 0.43 states per eV and atom at the Fermi level.", "The resistivity times λ is 21.7 × 10⁻¹⁶ Ω m² in the ab plane and 28.6 along c, with a harmonic mean of 23.6."]}, "run_times": {"this_property": ["r²SCAN single point with band energies, 5 runs (6 atoms, 490 k-points): from 11 s (bands at 84 k-points) to 16 s (bands at 320 k-points) on 4 vCPUs (AMD EPYC), summing to 70 s.", "r²SCAN single point with band energies, 2 runs (6 atoms, 490 k-points): 6 s (bands at 486 k-points) and 13 s (bands at 1,305 k-points) on 16 vCPUs (AMD EPYC).", "BoltzTraP2, band interpolation and Boltzmann transport, 4 runs (6 atoms, 5 bands): from 5 s (84 irreducible k-points) to 16 s (1,305 irreducible k-points) on 4 vCPUs (AMD EPYC), summing to 33 s.", "Together these used 12 vCPU-minutes."]}}